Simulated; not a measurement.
{"material": "amorphous SiO₂/largely crystalline HfO₂ with an oxide layer of 75% Ge and 25% Be", "family": "dipole layers between amorphous silica and largely crystalline hafnia", "design": {"dopant": "Ge", "codopant": "Be", "share": 25}, "added_cations_1e14_per_cm2": {"Be": 1.81, "Ge": 5.44}, "method": "Learned potentials made this structure. NEP89 quenched the two films, and PET-MAD relaxed them, and then, with every mass set to 25 u, melted the middle of the stack at 5000 K, held it at 3200 K for 4.5 ps, cooled it to 1400 K in 9 ps and then to 100 K, and relaxed it. r²SCAN at 500 eV (PAW, Γ point, dipole correction) then relaxed it for up to 12 steps, towards 0.12 eV/Å. Atoms tagged 0 stayed where the potentials put them, and those tagged 2 moved as one body. The undoped stacks' and crystalline oxides' values were calculated beforehand in the DFT code, with the same PAW files. A threshold shift is the vacuum step of a blank, which is the same stack with a layer of HfO₂, less this stack's.", "check_against_measurements": "This method missed its check: for six elements, differences between mean shifts were 0.32 V off, where 0.25 was allowed and predicting no change gives 0.44. That supports a large change's direction, and not its size. The other quantities are unchecked. No measured shift was compared for Be. No measured shift was compared for Ge.", "limits": "There is no silicon channel, gate metal or fixed charge, and the layer was put at the interface by hand. The potentials have no explicit long-range electrostatics. PET-MAD's energies favour large dipoles more than r²SCAN's do, so it probably exaggerates differences between layers. The slab's free faces can set its gap. The melt's height is fixed by an assumed volume for each oxide, which the added thickness mostly repeats.", "note": "This is one small glass. Its step scatters from glass to glass by 0.6 to 1.2 V, depending on the layer, so only the mean of many is a prediction. A state's shares are as the DFT code divides it among the atoms, and another division would give other shares.", "zero_of_the_shifts": "The blank only adds HfO₂ to HfO₂, which should shift nothing, yet its vacuum step lies 0.26 ± 0.05 V from that of the stack with no layer, for an unknown cause. So the zero of these shifts is unsure by about that much, and those from the blank were mostly more negative than the measured ones. This layer's mean shift is negative from the blank and positive from the stack with no layer, so the calculation doesn't show which way it moves a threshold.", "threshold_shift_of_all_cells_V": {"mean": -0.013, "standard_error": 0.083, "cells": 125, "mean_from_the_stack_with_no_layer": 0.26}, "r2SCAN": {"vacuum_step_hafnia_less_silica_eV": -1.536, "slab_gap_eV": 4.019, "highest_filled_state_shares": {"O": 0.93, "Si": 0.01, "Hf": 0.04, "Ge": 0.0, "Be": 0.02}, "lowest_empty_state_shares": {"O": 0.55, "Si": 0.01, "Hf": 0.24, "Ge": 0.2, "Be": 0.01}, "threshold_shift_V": -0.463, "largest_force_left_eV_per_angstrom": 1.109, "dopants": {"Be": {"effective_coordination_number": 3.02, "oxygen_bond_angstrom": 1.575, "share_of_its_oxygens_on_Si": 0.0, "share_of_its_oxygens_on_Hf": 1.0}, "Ge": {"effective_coordination_number": 4.04, "oxygen_bond_angstrom": 1.768, "share_of_its_oxygens_on_Si": 0.05, "share_of_its_oxygens_on_Hf": 0.74}}, "Si_O_Si_bridges": 45, "oxygens_on_one_Si": 6, "O_O_bonds": 0}, "HSE06_on_that_structure": {"vacuum_step_hafnia_less_silica_eV": -1.6, "slab_gap_eV": 5.158}, "structure_from_the_learned_potentials": {"cell_angstrom": [10.5, 10.5, 29.0], "elements": "O O O O Si O O Si O O O Si O O Si O O Si O O O O O O O O O O Si O Si O Si O O Si O Si O O O O Si O Si O O Si O O Si Si Si O O Si O O O O O Si Si O Si Si O Si Si Si O O O O O O O O O O O Hf Hf O Hf Hf O O O O O O O O O O O O O Hf O Hf O Hf O O O Hf O O O O Hf O O O O O Hf O Hf O Hf Hf Hf Hf Hf Hf Hf Hf O O O Hf Hf O O Hf O O O Hf O Hf O O O O Ge O O O Be Ge O Ge O O Be Ge Ge O Ge O O O", "tags": "1011110101001111001100110100100110001000100101010101011100000001010010011121111122212121112221212222221212111222111122121121111121221222222211121111111111111111111111", "positions_angstrom": [[0.939, 1.98, 9.932], [8.316, 8.392, 5.565], [5.112, 3.456, 11.491], [1.653, 4.553, 13.608], [1.789, 3.392, 12.488], [7.116, 2.296, 12.576], [6.318, 6.711, 5.387], [3.993, 3.509, 10.381], [1.421, 1.264, 5.641], [6.34, 0.872, 10.423], [6.534, 1.057, 6.066], [5.37, 5.598, 6.078], [4.092, 9.901, 10.355], [4.236, 4.788, 9.441], [8.486, 8.843, 11.611], [0.249, 2.867, 12.22], [9.181, 1.003, 5.707], [1.27, 0.757, 8.938], [7.684, 10.095, 12.311], [8.97, 1.327, 10.968], [0.269, 9.429, 5.841], [5.67, 9.144, 5.873], [7.979, 7.446, 12.233], [3.702, 7.36, 9.526], [2.613, 5.385, 7.682], [7.073, 4.965, 12.11], [7.86, 4.992, 8.243], [8.038, 2.604, 7.423], [6.205, 3.689, 12.636], [3.978, 0.631, 5.842], [2.709, 4.539, 6.297], [8.935, 6.053, 10.281], [3.721, 8.383, 10.81], [3.137, 3.019, 6.595], [5.168, 0.045, 8.139], [8.206, 8.943, 8.466], [1.181, 9.979, 9.91], [0.126, 0.5, 6.224], [1.202, 4.577, 5.705], [2.591, 0.856, 8.011], [2.538, 3.75, 11.108], [9.595, 8.329, 7.887], [6.825, 8.054, 6.148], [4.773, 8.046, 12.062], [2.78, 1.459, 6.51], [4.114, 2.035, 9.674], [8.992, 4.563, 5.903], [8.382, 5.906, 11.839], [10.44, 6.802, 5.913], [4.487, 0.125, 13.451], [10.389, 5.257, 6.386], [1.087, 9.446, 11.46], [3.793, 6.082, 8.522], [10.097, 8.914, 11.749], [9.442, 3.612, 9.942], [7.466, 1.055, 11.583], [3.939, 5.173, 5.41], [8.042, 10.459, 7.9], [7.034, 8.044, 7.777], [0.086, 0.824, 7.836], [4.993, 6.322, 7.479], [9.786, 8.22, 6.272], [7.77, 4.099, 6.893], [8.097, 8.93, 10.042], [9.235, 4.966, 9.112], [4.931, 0.612, 9.649], [6.305, 4.276, 6.235], [5.329, 0.082, 6.516], [10.122, 2.428, 10.749], [7.97, 1.132, 6.788], [10.423, 5.112, 8.02], [2.235, 8.29, 11.457], [3.819, 6.143, 14.863], [2.968, 1.617, 18.546], [5.774, 7.063, 23.559], [9.724, 7.223, 20.01], [4.788, 0.072, 20.017], [4.575, 3.476, 19.936], [4.998, 10.129, 17.539], [3.763, 7.862, 17.098], [8.537, 1.812, 21.797], [1.817, 8.808, 23.185], [4.403, 0.06, 22.086], [0.225, 1.238, 17.734], [9.65, 3.562, 22.086], [6.132, 5.062, 19.526], [5.815, 5.306, 21.603], [3.583, 2.864, 16.079], [1.263, 7.35, 16.125], [7.398, 5.285, 17.778], [8.216, 7.058, 23.612], [2.964, 0.059, 23.61], [3.288, 5.31, 21.798], [2.585, 0.176, 16.062], [0.523, 7.061, 23.557], [10.034, 3.378, 19.934], [5.774, 3.559, 23.561], [0.566, 8.808, 21.6], [2.964, 3.559, 23.613], [1.816, 5.309, 23.185], [8.215, 0.059, 23.61], [7.069, 8.808, 23.187], [9.604, 8.75, 17.988], [1.817, 1.807, 23.186], [10.262, 5.548, 18.188], [0.565, 5.31, 21.599], [4.388, 5.414, 18.304], [0.62, 8.655, 19.478], [4.516, 7.504, 19.841], [3.287, 1.811, 21.797], [8.539, 8.809, 21.796], [8.536, 5.31, 21.795], [8.887, 0.208, 18.033], [7.278, 0.201, 19.263], [2.193, 9.649, 18.742], [6.807, 8.236, 17.702], [8.215, 3.561, 23.613], [5.815, 1.801, 21.604], [3.444, 4.188, 14.678], [0.564, 1.8, 21.601], [3.434, 3.559, 17.923], [10.103, 0.072, 19.896], [7.067, 1.808, 23.188], [5.95, 8.989, 19.516], [2.674, 0.525, 14.111], [8.534, 6.948, 18.427], [0.891, 1.938, 19.51], [9.765, 4.065, 14.273], [4.402, 3.561, 22.09], [5.922, 1.88, 19.504], [2.964, 7.059, 23.611], [5.815, 8.807, 21.603], [5.874, 8.603, 14.913], [9.653, 0.06, 22.084], [7.067, 5.309, 23.188], [3.287, 8.809, 21.796], [0.524, 3.561, 23.555], [4.402, 7.061, 22.087], [5.775, 0.06, 23.559], [0.523, 0.06, 23.557], [1.726, 3.774, 19.038], [7.318, 3.549, 16.753], [7.084, 6.944, 19.784], [9.653, 7.06, 22.084], [5.305, 3.915, 13.965], [9.55, 5.29, 12.713], [2.224, 4.854, 16.651], [5.649, 2.806, 17.645], [3.194, 0.082, 17.67], [1.835, 6.983, 19.107], [1.461, 10.479, 12.652], [9.931, 5.459, 15.615], [0.379, 4.579, 19.357], [2.931, 7.416, 15.59], [7.165, 3.413, 19.758], [3.459, 6.926, 18.559], [2.759, 2.402, 13.375], [7.912, 3.736, 14.922], [10.141, 2.144, 16.593], [6.287, 9.382, 16.435], [0.727, 5.752, 16.705], [7.664, 10.414, 16.403], [4.729, 8.9, 13.601], [8.656, 2.244, 17.258], [3.101, 8.687, 14.365], [0.129, 2.57, 15.268]]}, "structure_after_r2SCAN": {"cell_angstrom": [10.5, 10.5, 29.0], "elements": "O O O O Si O O Si O O O Si O O Si O O Si O O O O O O O O O O Si O Si O Si O O Si O Si O O O O Si O Si O O Si O O Si Si Si O O Si O O O O O Si Si O Si Si O Si Si Si O O O O O O O O O O O Hf Hf O Hf Hf O O O O O O O O O O O O O Hf O Hf O Hf O O O Hf O O O O Hf O O O O O Hf O Hf O Hf Hf Hf Hf Hf Hf Hf Hf O O O Hf Hf O O Hf O O O Hf O Hf O O O O Ge O O O Be Ge O Ge O O Be Ge Ge O Ge O O O", "tags": "1011110101001111001100110100100110001000100101010101011100000001010010011121111122212121112221212222221212111222111122121121111121221222222211121111111111111111111111", "positions_angstrom": [[0.961, 2.078, 9.801], [8.316, 8.392, 5.565], [5.06, 3.662, 11.834], [1.864, 4.462, 13.408], [1.931, 3.332, 12.241], [7.151, 2.199, 12.352], [6.318, 6.711, 5.387], [4.201, 3.619, 10.44], [1.421, 1.264, 5.641], [6.442, 0.667, 10.366], [6.534, 1.057, 6.066], [5.37, 5.598, 6.078], [3.998, 10.038, 10.289], [4.419, 4.921, 9.523], [8.627, 8.82, 11.618], [0.366, 2.882, 12.07], [9.181, 1.003, 5.707], [1.27, 0.757, 8.938], [7.807, 10.06, 12.314], [9.083, 1.24, 10.866], [0.269, 9.429, 5.841], [5.67, 9.144, 5.873], [8.054, 7.435, 12.196], [3.589, 7.473, 9.311], [2.613, 5.385, 7.682], [7.32, 4.877, 12.097], [7.86, 4.992, 8.243], [8.038, 2.604, 7.423], [6.477, 3.629, 12.688], [3.978, 0.631, 5.842], [2.709, 4.539, 6.297], [9.003, 6.085, 10.242], [3.734, 8.452, 10.599], [3.137, 3.019, 6.595], [5.168, 0.045, 8.139], [8.206, 8.943, 8.466], [1.157, 10.062, 9.993], [0.126, 0.5, 6.224], [1.202, 4.577, 5.705], [2.591, 0.856, 8.011], [2.629, 3.76, 10.876], [9.595, 8.329, 7.887], [6.825, 8.054, 6.148], [4.987, 8.049, 11.585], [2.78, 1.459, 6.51], [4.45, 2.183, 9.695], [8.992, 4.563, 5.903], [8.551, 5.932, 11.817], [10.44, 6.802, 5.913], [4.815, 0.01, 13.302], [10.389, 5.257, 6.386], [1.199, 9.476, 11.54], [3.793, 6.082, 8.522], [10.22, 8.911, 11.871], [9.344, 3.599, 9.948], [7.585, 0.938, 11.469], [3.939, 5.173, 5.41], [8.042, 10.459, 7.9], [7.034, 8.044, 7.777], [0.086, 0.824, 7.836], [4.993, 6.322, 7.479], [9.786, 8.22, 6.272], [7.77, 4.099, 6.893], [8.264, 8.944, 10.048], [9.235, 4.966, 9.112], [5.006, 0.642, 9.629], [6.305, 4.276, 6.235], [5.329, 0.082, 6.516], [10.145, 2.426, 10.651], [7.97, 1.132, 6.788], [10.423, 5.112, 8.02], [2.325, 8.306, 11.374], [4.226, 5.731, 14.154], [3.472, 0.894, 18.044], [6.39, 6.317, 22.883], [10.316, 6.55, 19.32], [5.411, -0.688, 19.342], [5.175, 2.751, 19.293], [5.615, 9.528, 16.908], [4.452, 7.221, 16.459], [9.152, 1.066, 21.121], [2.432, 8.063, 22.51], [5.018, -0.686, 21.41], [0.544, 0.785, 17.07], [10.266, 2.816, 21.41], [6.74, 4.34, 18.846], [6.43, 4.56, 20.927], [3.773, 2.107, 15.461], [1.853, 6.862, 15.635], [7.872, 4.5, 17.064], [8.832, 6.312, 22.936], [3.58, -0.687, 22.934], [3.903, 4.564, 21.122], [2.92, -0.558, 15.78], [1.139, 6.316, 22.882], [10.606, 2.658, 19.346], [6.39, 2.813, 22.885], [1.182, 8.062, 20.925], [3.58, 2.813, 22.938], [2.432, 4.563, 22.51], [8.831, -0.687, 22.934], [7.684, 8.062, 22.511], [10.159, 8.071, 17.316], [2.432, 1.061, 22.51], [10.874, 4.702, 17.837], [1.18, 4.564, 20.923], [4.983, 4.679, 17.628], [1.144, 7.993, 18.81], [5.102, 6.756, 19.169], [3.903, 1.065, 21.121], [9.154, 8.063, 21.121], [9.152, 4.564, 21.12], [9.427, -0.475, 17.263], [7.891, -0.54, 18.559], [2.891, 8.836, 18.312], [7.34, 7.519, 16.985], [8.831, 2.815, 22.937], [6.43, 1.055, 20.928], [3.719, 3.818, 14.32], [1.18, 1.055, 20.926], [3.967, 2.818, 17.399], [10.731, -0.641, 19.192], [7.683, 1.062, 22.512], [6.611, 8.23, 18.844], [3.068, 0.539, 14.093], [9.193, 6.145, 17.628], [1.421, 1.248, 18.863], [10.313, 4.271, 14.139], [5.017, 2.815, 21.414], [6.553, 1.165, 18.814], [3.58, 6.313, 22.935], [6.431, 8.061, 20.927], [6.252, 8.142, 14.263], [10.268, -0.686, 21.408], [7.683, 4.563, 22.512], [3.903, 8.063, 21.12], [1.14, 2.815, 22.879], [5.018, 6.315, 21.411], [6.39, -0.685, 22.883], [1.139, -0.686, 22.882], [2.371, 3.084, 18.605], [7.49, 2.972, 15.837], [7.719, 6.202, 19.02], [10.268, 6.314, 21.408], [5.844, 3.543, 14.199], [9.841, 5.502, 12.637], [2.828, 4.325, 16.142], [6.006, 2.092, 17.008], [3.834, -0.664, 17.254], [2.377, 6.204, 18.173], [1.698, 10.453, 12.718], [10.232, 5.549, 15.697], [1.05, 3.899, 19.024], [3.45, 7.007, 14.989], [7.747, 2.682, 19.133], [4.095, 6.208, 17.842], [2.979, 2.323, 12.984], [8.462, 3.581, 14.244], [10.366, 1.855, 16.115], [6.831, 8.718, 15.786], [1.405, 5.347, 16.529], [8.262, 9.666, 15.672], [5.04, 8.78, 13.167], [8.827, 1.642, 16.429], [3.493, 8.354, 13.901], [0.572, 2.652, 15.062]]}, "run_times": ["melt and quench of 2 cells with the learned potential PET-MAD, 64 runs (166 atoms): 2,776 to 7,722 s each on 4 vCPUs (AMD EPYC, Intel Xeon).", "r²SCAN relaxation, 128 runs (166 atoms): 108 to 814 s each on 16 vCPUs (AMD EPYC, Intel Xeon).", "HSE06 single point, 4 runs (166 atoms): 473 to 689 s each on 16 vCPUs (AMD EPYC)."]}